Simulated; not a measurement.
{"formula": "Ra2BiAmO6", "space_group": "C2/m", "property": "magnetic ordering temperature, exchange couplings and magnons", "method": {"name": "r²SCAN linear response, with a classical Monte Carlo", "program": "The DFT code and UppASD 6.0.2", "known_error": "Our tests had too few crystals with such spins to give its error."}, "notes": ["The spins are turned slightly, with all the electrons free to relax, and the energy is mapped on E = −Σ J e·e over pairs of unit vectors, so a positive J favours parallel spins.", "The response is on a k-mesh of 64 points, with 212 empty bands and a smearing of 0.05 eV.", "The Curie–Weiss temperature is much rougher than an ordering temperature, and can have the wrong sign where couplings compete.", "With the same couplings, quantum spins S would have mean-field and Curie–Weiss temperatures (S + 1)/S times as large as these classical ones.", "The remaining notes are on the crystal's structure and ground state.", "Nearly all the compounds of Am and Ra from which the hull is built are copies of like elements' compounds, so a missing competing phase is likelier than usual.", "A partly filled 5f shell has several states in r²SCAN, and a calculation can end in one that is up to 0.1 eV per atom above the lowest, with another gap and another ranking of the magnetic orders. In our tests against measurement, r²SCAN bound trivalent americium too weakly, by about 0.8 eV for each Am atom, and tetravalent by 0.4. So it can make americium divalent where it really isn't.", "The ground state's moments on americium are the spins alone, without the orbital moments that spin–orbit coupling brings. In trivalent americium, the usual kind, the orbital moment cancels the spin, so americium may really have no moment.", "r²SCAN puts the filled 5f levels of americium too high and the empty ones too low, so the real gap may be much wider than r²SCAN's, as it was by 1.5 to 2 eV in our tests of three dioxides.", "r²SCAN can choose the wrong magnetic order, or give one to a crystal that really has none."], "caution": "Some of these results are doubtful; see the notes after them.", "structure": {"cell": {"a": 10.837, "b": 6.245, "c": 6.279, "beta": 125.47}, "sites": [["Ra", "4i", 0.2498, 0, 0.752], ["Bi", "2a", 0, 0, 0], ["Am", "2d", 0, 0.5, 0.5], ["O", "4i", 0.2582, 0, 0.3024], ["O", "8j", 0.024, 0.2573, 0.7654]], "relaxed_in": "r²SCAN", "starting_structure": "a guess, made by putting other elements into another crystal's structure, with its cell estimated from like compounds, by learned potentials and a fit to DFT's volumes"}, "values": {"neel_temperature_K": null}, "ground_state": {"method": "r²SCAN", "program": "dft", "energy_above_hull_meV_per_atom": 0, "magnetic_order": "antiferromagnetic"}, "notes_on_the_results": {"notes": ["Because of the f moments of Am, none of the figures below is given as a value.", "In this calculation it is an insulator. Its spins are Am 4.30 μB, with what they induce around them. Spin–orbit coupling is left out, and the functional describes the f moments of Am badly, so what follows may be far from the truth.", "The chief couplings in meV, each with the first atom's number of such neighbours and how their spins lie: Am–Am −4.0 (10 at 6.25 Å, 40% opposed), −4.3 (2 at 6.28 Å, opposed), −8.8 (2 at 8.83 Å, opposed), −9.1 (4 at 8.86 Å, opposed).", "All of one atom's couplings add up to: Am +46.9 meV. In such a sum each counts as positive where it favours this order. The model fades them out between 7 and 14 Å, and each sum is of the faded ones, though the chief couplings are given whole. In the model, parallel spins lie 70 meV per spin above this order, with the structure held.", "In the model this order is stable against every small turn, so no spiral, canting or other order lies lower.", "In a classical Monte Carlo (UppASD) it orders at 133 K, against 181 K in mean field. The order's stiffness depends on distant couplings, which fade out of the model between 7 and 14 Å, so the Monte Carlo's figure is rough. Couplings that oppose this order cancel 33% of those that favour it. The Monte Carlo's figure is sensitive to errors in that share. The Curie–Weiss temperature is −362 K for these classical spins.", "Magnons, by UppASD's linear spin-wave theory without anisotropy: their band is 33 meV wide, and long waves travel at 25 km/s in the fastest direction and 17 in the slowest. But the long waves depend too much on distant couplings for that to be given as a value."]}, "run_times": {"this_property": ["r²SCAN single point (20 atoms, 64 k-points, spin-polarised, light settings): 24 s on 16 vCPUs (Intel Xeon).", "r²SCAN single point with exchange couplings (20 atoms, 64 k-points, spin-polarised): 3.9 min on 16 vCPUs (Intel Xeon).", "UppASD, classical Heisenberg Monte Carlo temperature scan with the model's ground state and spin waves (2 spins and 70 couplings per cell, supercells of some thousands of spins): 24 s on 16 vCPUs (AMD EPYC).", "Together these used 74 vCPU-minutes."]}}